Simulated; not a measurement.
{"formula": "IrPd3Al4", "space_group": "R3", "property": "electric field gradients and quadrupole couplings", "method": {"name": "r²SCAN", "program": "our DFT code", "known_error": "These runs use's own PAW data, which differ from the ground state's."}, "notes": ["The gradients are for atoms at rest. Vzz is the tensor's principal value of largest size. A coupling is the size of eQVzz/h, for the isotope's tabulated quadrupole moment Q (Stone, IAEA, INDC(NDS)-0833, 2021). A site's number counts its element's sites in the structure's order.", "Spin–orbit coupling is left out, which can move the gradients at and beside Ir. In our tests it moved some heavy elements' by next to nothing, and Bi's in Bi₂Se₃ by over half."], "caution": "Some of these results are doubtful; see the notes after them.", "values": {"sites": {"Ir": {"Vzz_1e21_V_per_m2": 0.1, "asymmetry": 0.0, "Vzz_axis": "along c (towards a neighbouring Al)", "isotope": "191Ir", "quadrupole_coupling_size_MHz": 1.91, "highest_NQR_line_MHz": 0.955}, "Pd": {"Vzz_1e21_V_per_m2": 4.18, "asymmetry": 0.19, "isotope": "105Pd", "quadrupole_coupling_size_MHz": 66.8, "highest_NQR_line_MHz": 19.9}, "Al1": {"Vzz_1e21_V_per_m2": -3.31, "asymmetry": 0.0, "isotope": "27Al", "quadrupole_coupling_size_MHz": 11.7, "highest_NQR_line_MHz": 3.52}, "Al2": {"Vzz_1e21_V_per_m2": -2.23, "asymmetry": 0.71, "isotope": "27Al", "quadrupole_coupling_size_MHz": 7.92, "highest_NQR_line_MHz": 2.2}}}, "structure": {"cell": {"a": 6.913, "c": 8.293}, "sites": [["Ir", "3a", 0, 0, 0], ["Pd", "9b", 0.031, 0.7704, 0.471], ["Al", "3a", 0, 0, 0.6999], ["Al", "9b", 0.1062, 0.3939, 0.8993]], "relaxed_in": "r²SCAN", "starting_structure": "a calculated one from the Open Quantum Materials Database"}, "ground_state": {"method": "r²SCAN", "program": "our DFT code", "energy_above_hull_meV_per_atom": 40, "magnetic_order": "none"}, "notes_on_the_results": {"notes": ["At Ir, a coarser mesh of k-points changes the gradient by 30%.", "By Löwdin's projections in our DFT code, Ir's d orbitals hold 8.23 electrons, and dxy + dx²−y² − (dxz + dyz)/2 − dz² is +0.04, with z along the axis of Vzz. These counts move charge from anions to cations, so they compare only between sites with like neighbours, and to about 0.03 electron. A positive imbalance makes Vzz more positive, but uneven p orbitals, which aren't counted, often outweigh it.", "The gradient at Pd is what is left of large parts that cancel. In our repeats of gradients over 0.3 × 10²¹ V/m² that passed our other checks, our DFT code's and VASP's sizes differed by over a quarter at 3 of 36 sites of Pd.", "The gradient at Ir is less sure than the known error says.", "At Pd, Al1 and Al2, a coarser mesh of k-points may change the gradient by up to a quarter, or by 0.04 × 10²¹ V/m² where it is small."]}, "run_times": {"this_property": ["Our DFT code, r²SCAN single point with electric field gradients (8 atoms, 3,456 k-points): 75 s on 4 vCPUs (Intel Xeon).", "Our DFT code, r²SCAN single point with electric field gradients on a coarser k-mesh as a check (8 atoms, 2,000 k-points): 2.1 min on 4 vCPUs (Intel Xeon).", "Our DFT code, r²SCAN single point (8 atoms, 864 k-points): 48 s on 4 vCPUs (Intel Xeon).", "Together these used 17 vCPU-minutes."]}}